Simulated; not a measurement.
{"formula": "HgCd2SeS2", "space_group": "Cmc2_1", "property": "point defect", "of": {"defect": "F on S's site"}, "method": {"name": "r²SCAN+rVV10 supercell at one k-point, searched from several starting structures in PBEsol, corrected for its size, and set against HSE06's band edges", "program": "VASP 6.6.1, with our DFT code for the band edges and the permittivity, and pydefect 0.10.1 for the correction"}, "notes": ["Charges from +1 to −1 were calculated, in a supercell of 48 atoms whose images lie 10.0 Å apart. There, at one mean-value k-point, away from Γ, VASP relaxed twelve defect structures with PBEsol, and then, with r²SCAN+rVV10, the best at each charge that the defect held. A relaxation stops, often at its first step in the second functional, once it is predicted to gain under 4 meV more in the first or 8 meV in the second, and that gain is counted. One that runs out of steps may have up to 50 meV left. The size correction (after Kumagai and Oba) uses a static permittivity of 11.2 to 13.3 by axis.", "Only the nearest neighbours are listed, so longer bonds may be left out.", "The remaining notes are on the crystal's structure and ground state.", "Without spin–orbit coupling, a narrow gap in r²SCAN+rVV10 of a compound of Sb, Te, Hg or Tl can be too wide as well as too narrow."], "values": {"host_band_gap_eV": 1.39, "stable_charges": [1, -1], "transition_levels": [{"charges": "+1/-1", "above_valence_band_eV": 1.27, "below_conduction_band_eV": 0.12}], "formation_energy_with_fermi_level_at_valence_band_top_eV": {"+1": -0.12, "-1": 2.43}, "formation_energy_with_fermi_level_in_mid_gap_eV": 0.58, "growth_for_these_energies": {"favours_the_defect": "most", "chemical_potentials_from_elements_at_0_K_eV": {"F": -3.32, "S": -0.63}, "in_equilibrium_with": ["the phases into which the crystal would decompose, in its place", "elemental Hg", "solid CdS from the Materials Project", "solid HgSe from the Materials Project", "solid CdF₂ from the Materials Project", "solid CdSe from the Materials Project"]}}, "structure": {"cell": {"a": 12.623, "b": 7.278, "c": 6.87}, "sites": [["Hg", "4a", 0, 0.1774, 0], ["Cd", "8b", 0.1722, 0.3383, 0.4831], ["Se", "4a", 0, 0.1718, 0.6115], ["S", "8b", 0.1696, 0.3363, 0.114]], "relaxed_in": "r²SCAN+rVV10", "starting_structure": "a calculated one from the Alexandria database"}, "ground_state": {"method": "r²SCAN+rVV10", "program": "our DFT code", "energy_above_hull_meV_per_atom": 29, "magnetic_order": "none"}, "notes_on_the_results": {"notes": ["Aligned by the mean electrostatic potential, HSE06's valence-band top lies 0.32 eV below r²SCAN+rVV10's, and its conduction-band bottom 0.26 eV above r²SCAN+rVV10's, whose gap is 0.81 eV with the supercell's settings. These values leave out spin–orbit coupling, which narrows the ground state's gap by 0.03 eV. Unless it is said below, a deep level stays put while those edges move, so its depth changes by that edge's shift.", "The level (+1/−1) takes more than one electron at once (negative U), and there the charge 0 lies 0.11 eV higher by a hydrogen-like estimate.", "At a charge of +1, it has 3 Cd at 2.32 to 2.36 Å, where S had 3 Cd at 2.53 Å and 1 Hg at 2.56 Å (of which 1 Hg is now 3.70 Å away), and lies 0.5 Å off the site. At a charge of −1, it has 3 Cd at 2.26 to 2.34 Å, where S had 3 Cd at 2.53 Å and 1 Hg at 2.56 Å (of which 1 Hg is now 3.00 Å away), and lies 1.5 Å off the site, and one Hg atom has moved 1.0 Å towards the defect's site.", "These energies put the crystal 29 meV per atom above its competing phases of other formulas, which is within the functional's error, so it is taken as level with them, which narrows the chemical potentials' range or fixes them.", "F₂ is taken as no richer than at 1000 K and 1 bar, and all else is at 0 K. With the Fermi level less than 0.12 eV above the valence-band top its energy is below zero, so it would form until it had pushed the Fermi level back."], "on_the_method": {"known_error": "Twenty donors' levels were 0.15 eV from measured ones on average, but the seven deeper than 0.1 eV were 0.4 off and the worst 1.4; formation energies were 0.5 eV off for Schottky and Frenkel pairs, nearly all in halides, and a like calculation of neutral oxygen vacancies was 0.8 eV off."}}, "run_times": {"this_property": ["Our DFT code, r²SCAN single point, 2 runs (12 atoms): 14 s (36 k-points) and 27 s (120 k-points) on 4 vCPUs (AMD EPYC).", "Our DFT code, r²SCAN single point with band energies (12 atoms, 72 k-points, bands at 84 k-points): 18 s on 16 vCPUs (AMD EPYC).", "Our DFT code, r²SCAN single point with band energies (12 atoms, 72 k-points, bands at 4 k-points): 24 s on 4 vCPUs (AMD EPYC).", "Our DFT code, HSE06 single point (12 atoms, 60 k-points): 1.8 min on 16 vCPUs (AMD EPYC).", "Our DFT code, r²SCAN single point with band energies (12 atoms, 64 k-points, bands at 4 k-points): 17 s on 4 vCPUs (AMD EPYC).", "Our DFT code, r²SCAN DFPT Γ-point phonons, permittivity and Born charges with their ground state (12 atoms, 72 k-points, further k-points of its own for the field's response): 1.8 min on 16 vCPUs (AMD EPYC).", "pydefect, finite-size charge corrections, 11 runs: 2 s each on 4 vCPUs, summing to 22 s.", "Its runs, timed or not, include those on the perfect crystal, and any on an element, but not those behind its hull of competing phases."]}}